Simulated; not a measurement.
{"step": "SiH3N(CH3)2* → SiH2N(CH3)2* + H*", "face": "PtSi(011)", "about": "Part of a network of reactions for the thermal atomic layer deposition of PtSi on itself. The slab was cut from the crystal at rev-vdW-DF2's lattice (a = 5.657, b = 3.626, c = 5.967 Å), and is 8.2 Å thick, with its lowest 50% of atoms held and Si outermost. In rev-vdW-DF2 it had the lowest surface energy of 37 endings of 9 low-index faces that aren't polar, each in its smallest cell, at chemical potentials midway between those of the film's equilibria with its two neighbouring solids. In rev-vdW-DF2's tests of this slab with Cl, CO and an adatom, a finer k-mesh than the energies' moved an energy of adsorption by up to 0.02 eV (1.4%), and more held layers by 0.11 eV (9.7%), where the percentages are of those energies' mean size.", "method": "Plane-wave PAW DFT in our DFT code. rev-vdW-DF2 made the structures and vibrations, from starts that learned potentials proposed, and r²SCAN+rVV10, optB88-vdW and RPBE are single points on those structures. optB88-vdW is close kin to rev-vdW-DF2, so their agreement shows little, and RPBE has no dispersion, so it binds large fragments too weakly. A star marks what is adsorbed. Each fragment is alone in its cell on a clean face, where a film that grows is crowded and rough. Energies are electronic, with no zero-point energy unless they say so. The slab is Pt48Si48, with its lowest 48 atoms held, in a cell of 1.58 nm² by 25 Å, with a dipole correction. Its k-mesh is 2×2 shifted for structures and 2×2 shifted for energies, which are extrapolated from a Gaussian smearing of 0.2 eV. Each energy had a search for lower electronic states. rev-vdW-DF2's also tested for a magnet, and the other methods have spin only where it found one. Wavenumbers are with the slab held still, so by the reduced mass the stretch of a bond to one of its atoms is too low, by up to about half where that atom is much the lighter. Reactants and products are each at their lowest found, and apart, from runs that aren't among those timed here. For a metal complex that any cycle doses, a whole silane, H2, O2, O3 and N2O, that is only among the forms in which it lands from the gas. Free molecules and solids were relaxed in rev-vdW-DF2 too, in cells and meshes of their own, and each method has one cutoff for them and the slab. Atoms count as bonded within 1.22 times the sum of their covalent radii plus 0.1 Å, and hollows of different stacking aren't told apart.", "search": "The learned potential PET-MAD began 18 scans and 40 guesses with the bonds half made, and refined the lowest, which it also tried at 24 other places. Another learned potential climbed from 32 copies of the lowest tops. DFT tried 3 of the lowest paths, and a lower one may exist. Moves between sites and conformers are taken to be faster than the step. One calculator jumped between all these structures, which is the likely cause of any warning on its trajectory's energy.", "known_errors": ["Against 15 barriers of small molecules on Ru, Rh, Ir and NiAl, derived from measurements (three are those of functionals that match molecular beams, one of them RPBE), the mean absolute error was 0.41 eV (46% of the mean size) in rev-vdW-DF2, 0.50 (55%) in r²SCAN+rVV10, 0.35 (39%) in optB88-vdW and 0.16 (18%) in RPBE. On average rev-vdW-DF2 put the 7 from the gas 0.56 eV (77%) too low, the 5 splittings on the surface 0.29 eV (31%) too low and the 3 recombinations 0.28 eV (22%) too high. In rev-vdW-DF2, 29 differences between them of over 0.2 eV (0.87 on average) were 58% off, and 86% had the right sign. So rev-vdW-DF2 missed our pass mark (0.2 eV and 25%, with differences under 50% off and 85% right in sign). RPBE met it. Trends between faces are barely tested. No measured case had a halogen, a precursor or a large ligand, or was on Mo or a silicide.", "A random 162 steps were searched again on PET-MAD alone, about three times as hard and from another seed. In rev-vdW-DF2 its top was over 0.1 eV lower (about 14% of a typical barrier) in 24, and that much higher in 11. Only 10 of the lower ones were converged saddles that lead to the products, and those were at most 0.5 eV lower.", "As a test of the program alone, VASP made r²SCAN+rVV10 single points on the same structures for 1099 steps of smaller fragments without spin. Its barriers differed from our DFT code's by a mean 0.004 eV (0.6% of their mean size), and by at most 0.03."], "outcome": "The top is a saddle that was converged on DFT's forces, with a negative curvature along its mode. DFT relaxations from its two sides gave the structures before and after it. Those could stop at 0.05 eV/Å, so either may be a shelf and no true minimum. It's the highest point of a path of several stages, not all of which DFT followed.", "top_above_the_reactants_eV": {"rev-vdW-DF2": 0.34, "r²SCAN+rVV10": 0.34, "optB88-vdW": 0.42, "RPBE": 0.47, "range": "0.13 eV, 33% of their mean size (0.08 eV without RPBE)"}, "top_above_the_free_molecule_eV": {"rev-vdW-DF2": -1.05, "r²SCAN+rVV10": -1.29, "optB88-vdW": -1.0, "RPBE": 0.17, "range": "1.46 eV, 166% of their mean size (0.29 eV without RPBE)", "signs": "differ, but only by RPBE's"}, "reaction_energy_eV": {"rev-vdW-DF2": -1.08, "r²SCAN+rVV10": -1.25, "optB88-vdW": -1.0, "RPBE": -1.04, "range": "0.25 eV, 23% of their mean size (0.25 eV without RPBE)", "signs": "agree"}, "rates": {"about": "By transition-state theory, at kT/h over the highest in free energy of the top and the two sides, with no tunnelling, diffusion or count of equivalent paths. Where two fragments meet, a constant is per site, and is to be multiplied by both coverages. The adsorbate's atoms vibrate harmonically on a rigid slab, with imaginary modes and those under 50 cm⁻¹ raised to that, which understates the entropy of what is loosely bound.", "°C": [200, 300, 400], "forward": {"rev-vdW-DF2_zero_point_change_to_the_top_eV": -0.03, "rev-vdW-DF2_prefactor_over_the_top_at_300_°C_per_s": "9.9e+11", "log10_rate_constant_per_s": {"rev-vdW-DF2": [8.7, 9.3, 9.7], "r²SCAN+rVV10": [8.7, 9.3, 9.7], "optB88-vdW": [7.8, 8.6, 9.1], "RPBE": [7.3, 8.1, 8.7], "range": [1.4, 1.2, 1.0], "range_without_RPBE": [0.9, 0.7, 0.6]}}, "backward": {"rev-vdW-DF2_zero_point_change_to_the_top_eV": -0.02, "rev-vdW-DF2_prefactor_over_the_top_at_300_°C_per_s": "4.8e+12", "log10_rate_constant_per_s": {"rev-vdW-DF2": [-2.3, 0.3, 2.2], "r²SCAN+rVV10": [-4.0, -1.1, 0.9], "optB88-vdW": [-2.3, 0.3, 2.1], "RPBE": [-3.3, -0.5, 1.5], "range": [1.7, 1.4, 1.3], "range_without_RPBE": [1.7, 1.4, 1.3]}}, "from_the_gas": {"about": "Of an ideal gas that is trapped at every collision, and then either leaves or takes this step, on 15 sites a nm².", "collisions_per_site_and_s_at_10_Pa": [9300.0, 8500.0, 7800.0], "log10_chance_per_collision": {"rev-vdW-DF2": [0.0, 0.0, 0.0], "r²SCAN+rVV10": [0.0, 0.0, 0.0], "optB88-vdW": [0.0, 0.0, 0.0], "RPBE": [-8.5, -8.0, -7.6], "range": [8.5, 8.0, 7.6], "range_without_RPBE": [0.0, 0.0, 0.0]}}}, "in_rev-vdW-DF2": {"apart": {"SiH3N(CH3)2*": "N to 1 Si", "SiH2N(CH3)2*": "N to 1 Si; Si to 1 Pt and 1 Si", "H*": "H to 1 Si"}, "along_the_path": {"before": {"eV_against_the_top_on_the_structures_mesh": -0.34, "parting_Si10–H13_Å": 1.48, "bonded": "N to 1 Si"}, "top": {"eV_against_the_top_on_the_structures_mesh": 0.0, "parting_Si10–H13_Å": 1.6, "bonded": "N to 1 Si; Si to 1 Pt; H to 1 Pt"}, "after": {"eV_against_the_top_on_the_structures_mesh": -0.28, "parting_Si10–H13_Å": 2.74, "bonded": "N to 1 Si; Si to 1 Pt and 1 Si; H to 2 Pt"}}, "at_the_top": {"bonds_to_the_slab_Å": {"N5–Si(s)": [1.93], "Si10–Pt(s)": [2.69], "H13–Pt(s)": [1.81]}, "own_bonds_Å": {"C1–N5": 1.5, "N5–C6": 1.5, "N5–Si10": 1.88, "Si10–H11": 1.48, "Si10–H12": 1.5, "Si10–H13": 1.6}, "bader_charge_e": 0.03, "bader_charges_e": {"C1": 0.26, "N5": -1.54, "C6": 0.26, "Si10": 2.57}, "work_function_eV": {"clean": 5.07, "with_it": 4.14}, "d_band_centre_of_the_bonded_atoms_when_clean_eV": -3.52, "largest_move_of_a_slab_atom_Å": 0.22, "wavenumbers_cm-1": "84i 77 89 119 216 225 249 277 289 333 356 463 560 573 740 782 854 868 986 1079 1095 1155 1203 1216 1388 1415 1418 1426 1439 1445 1451 2133 2211 2929 2938 3001 3022 3026 3038", "structure_Å": "C1 0.00 0.00 2.41; H2 1.07 0.25 2.36; H3 -0.33 -0.05 3.46; H4 -0.57 0.77 1.87; N5 -0.21 -1.33 1.76; C6 0.64 -2.35 2.46; H7 1.69 -2.08 2.33; H8 0.47 -3.35 2.03; H9 0.37 -2.37 3.53; Si10 -2.03 -1.79 1.79; H11 -2.71 -0.48 1.87; H12 -2.11 -2.58 3.05; H13 -2.82 -2.76 0.79; Si(s) 0.15 -1.38 -0.13; Pt(s) -1.87 -2.65 -0.76"}}, "notes": ["SiH3N(CH3)2* is taken as it lands from the gas, with no full bond from its Si to the slab. A form with one may be much lower, and may be the one in which it lands on another face."], "run_times": ["a search for a fragment's poses with the learned potential PET-MAD (109 atoms): 1,189 s on 16 vCPUs (Intel Xeon).", "a search for a step's saddles with the learned potential PET-MAD (109 atoms): 1,294 s on 16 vCPUs (AMD EPYC).", "rev-vdW-DF2 search for a saddle and its ends in our DFT code, with the learned potential PET-MAD choosing the steps, 3 runs (109 atoms): 886 to 3,206 s each on 16 vCPUs (AMD EPYC, Intel Xeon).", "rev-vdW-DF2 relaxation of a slab in our DFT code (96 atoms): 43 s on 16 vCPUs (AMD EPYC).", "rev-vdW-DF2 single point on a slab in our DFT code, with a search for lower electronic states, 3 runs (96 to 109 atoms): 25 to 831 s each on 16 vCPUs (AMD EPYC, Intel Xeon).", "r²SCAN+rVV10 single point on a slab in our DFT code, with a search for lower electronic states, 2 runs (96 to 109 atoms): 137 to 537 s each on 16 vCPUs (AMD EPYC, Intel Xeon).", "optB88-vdW single point on a slab in our DFT code, with a search for lower electronic states, 2 runs (96 to 109 atoms): 42 to 43 s each on 16 vCPUs (AMD EPYC).", "RPBE single point on a slab in our DFT code, with a search for lower electronic states, 2 runs (96 to 109 atoms): 25 to 33 s each on 16 vCPUs (AMD EPYC).", "searches for saddles and their ends with a learned potential, and not DFT (109 atoms): 7 s on one shared H100.", "rev-vdW-DF2 force constants of an adsorbate by finite differences in our DFT code, 3 runs (109 atoms): 488 to 1,607 s each on 16 vCPUs (AMD EPYC, Intel Xeon)."]}